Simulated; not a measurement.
{"formula": "Sr5Ir2Zn5", "space_group": "C2/m", "property": "electric field gradients and quadrupole couplings", "method": {"name": "r²SCAN", "program": "dft", "known_error": "These runs use's own PAW data, which differ from the ground state's."}, "notes": ["The gradients are for atoms at rest. Vzz is the tensor's principal value of largest size. A coupling is the size of eQVzz/h, for the isotope's tabulated quadrupole moment Q (Stone, IAEA, INDC(NDS)-0833, 2021). A site's number counts its element's sites in the structure's order.", "Spin–orbit coupling is left out, which can move the gradients at and beside Ir. In our tests it moved some heavy elements' by next to nothing, and Bi's in Bi₂Se₃ by over half."], "caution": "Some of these results are doubtful; see the notes after them.", "structure": {"cell": {"a": 16.307, "b": 4.281, "c": 12.063, "beta": 129.36}, "sites": [["Sr", "2a", 0, 0, 0], ["Sr", "4i", 0.3033, 0, 0.4229], ["Sr", "4i", 0.3847, 0, 0.1844], ["Ir", "4i", 0.3879, 0, 0.7415], ["Zn", "2c", 0, 0, 0.5], ["Zn", "4i", 0.0688, 0, 0.3177], ["Zn", "4i", 0.2928, 0, 0.8381]], "relaxed_in": "r²SCAN", "starting_structure": "a calculated one from the Alexandria database"}, "values": {"sites": {"Sr1": {"Vzz_1e21_V_per_m2": 8.05, "asymmetry": 0.53, "isotope": "87Sr", "quadrupole_coupling_size_MHz": 59.4, "highest_NQR_line_MHz": 9.66}, "Sr2": {"Vzz_1e21_V_per_m2": 4.77, "asymmetry": 0.95, "isotope": "87Sr", "quadrupole_coupling_size_MHz": 35.2, "highest_NQR_line_MHz": 5.41}, "Sr3": {"Vzz_1e21_V_per_m2": -4.84, "asymmetry": 0.07, "isotope": "87Sr", "quadrupole_coupling_size_MHz": 35.7, "highest_NQR_line_MHz": 5.95}, "Ir": {"Vzz_1e21_V_per_m2": 13.7, "asymmetry": 0.18, "Vzz_axis": "at 89° to its shortest bond (to Zn)", "isotope": "191Ir", "quadrupole_coupling_size_MHz": 269, "highest_NQR_line_MHz": 135}, "Zn1": {"Vzz_1e21_V_per_m2": -2.88, "asymmetry": 0.6, "isotope": "67Zn", "quadrupole_coupling_size_MHz": 8.5, "highest_NQR_line_MHz": 2.4}, "Zn2": {"Vzz_1e21_V_per_m2": 7.86, "asymmetry": 0.81, "isotope": "67Zn", "quadrupole_coupling_size_MHz": 23.2, "highest_NQR_line_MHz": 6.32}, "Zn3": {"Vzz_1e21_V_per_m2": -8.82, "asymmetry": 0.13, "isotope": "67Zn", "quadrupole_coupling_size_MHz": 26.0, "highest_NQR_line_MHz": 7.78}}}, "ground_state": {"method": "r²SCAN", "program": "dft", "energy_above_hull_meV_per_atom": 48, "magnetic_order": "none"}, "notes_on_the_results": {"notes": ["By Löwdin's projections in the DFT code, Ir's d orbitals hold 8.50 electrons, and dxy + dx²−y² − (dxz + dyz)/2 − dz² is −0.07, with z along the axis of Vzz. These counts move charge from anions to cations, so they compare only between sites with like neighbours, and to about 0.03 electron. A positive imbalance makes Vzz more positive, but uneven p orbitals, which aren't counted, often outweigh it.", "The gradient at Ir is less sure than the known error says.", "At Sr1, Sr2, Sr3, Zn1, Zn2 and Zn3, a coarser mesh of k-points may change the gradient by up to a quarter, or by 0.04 × 10²¹ V/m² where it is small.", "Where the asymmetry is near 1, Vzz's sign and axis say little."]}, "run_times": {"this_property": ["r²SCAN single point with electric field gradients (12 atoms, 648 k-points): 3.2 min on 4 vCPUs (Intel Xeon).", "r²SCAN single point with electric field gradients on a coarser k-mesh as a check (12 atoms, 300 k-points): 78 s on 4 vCPUs (Intel Xeon).", "r²SCAN single point (12 atoms, 300 k-points): 28 s on 16 vCPUs (AMD EPYC).", "Together these used 26 vCPU-minutes."]}}